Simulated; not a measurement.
{"fragment": "H", "formula": "H", "covered_by": "iPr-dad*, 1 in the cell, or 0.6 a nm²", "abbreviations": {"iPr-dad": "1,4-diisopropyl-1,4-diazabutadiene, C8H16N2"}, "face": "CoSi(100)", "about": "Part of a network of reactions for the thermal atomic layer deposition of CoSi on itself. The slab was cut from the crystal at rev-vdW-DF2's lattice (a = 4.419 Å), and is 7.5 Å thick, with its lowest 50% of atoms held and Co and Si outermost. In rev-vdW-DF2 it had the lowest surface energy, by only 1 to 3%, of 29 endings of 6 low-index faces that aren't polar, each in its smallest cell, at chemical potentials midway between those of the film's equilibria with its two neighbouring solids. In rev-vdW-DF2's tests of this slab with Cl, CO and an adatom, a finer k-mesh than the energies' moved an energy of adsorption by up to 0.008 eV (0.5%), a wider cell (where the site was the same) by 0.005 eV (0.3%), and more held layers by 0.01 eV (0.7%), where the percentages are of those energies' mean size. The clean slab has no moment in rev-vdW-DF2, but r²SCAN+rVV10 has a magnetic state that is 20 meV an atom lower, which isn't used.", "method": "Plane-wave PAW DFT in our DFT code. rev-vdW-DF2 made the structures and vibrations, from starts that learned potentials proposed, and r²SCAN+rVV10, optB88-vdW and RPBE are single points on those structures. optB88-vdW is close kin to rev-vdW-DF2, so their agreement shows little. RPBE has no dispersion, so it binds large fragments too weakly, to the slab and to each other. A star marks what is adsorbed. Energies are electronic, with no zero-point energy unless they say so. PET-MAD ran with D3 dispersion. The slab is Co64Si64, with its lowest 64 atoms held, in a cell of 1.56 nm² by 25 Å, with a dipole correction. Its k-mesh is 2×2 shifted for structures and 2×2 shifted for energies, which are extrapolated from a Gaussian smearing of 0.2 eV. Each energy had a search for lower electronic states. rev-vdW-DF2's also tested for a magnet, and the other methods have spin only where it found one. In a bond or a structure the slab's atoms are marked (s) and the layer's (l), and z is from the slab's highest atom under the layer alone. Atoms count as bonded within 1.22 times the sum of their covalent radii plus 0.1 Å, and hollows of different stacking aren't told apart. Wavenumbers are with the slab held still, so by the reduced mass the stretch of a bond to one of its atoms is too low, by up to about half where that atom is much the lighter. The layer is held still too, so the stretch of a heavy atom's bond to one of its light atoms can be several times too low. The layer's copies are spectators, and whatever the equation names is added to them. Every structure has that same count, which stay whole on the slab but are arranged anew, and its energy is taken against the layer alone, as its own search arranged it, which needn't be the lowest way. What is added can squeeze the spectators into the rest of a small cell, which can cost more than on a wide face at this coverage. Only a metal atom that is added, bare or in a complex, may bond to spectators, and not if one of its ligands is their like. Any other bond to one counts as another species, and so as another step. Whether such a layer would form, or last at a process's temperature, isn't tested here.", "the_layer_alone_in_rev-vdW-DF2": {"copies_by_their_bonds": {"C to 1 Co; C to 1 Co and 1 Si; N to 1 Co and 1 Si; N to 1 Si": 1}}, "known_errors": ["Against 9 binding energies of H, O and small molecules on Ru, Rh and Ir, derived from measurements, the mean absolute error was 0.33 eV (29% of the mean size) in rev-vdW-DF2, 0.49 (43%) in r²SCAN+rVV10, 0.33 (29%) in optB88-vdW and 0.29 (25%) in RPBE. In rev-vdW-DF2, all of them were too strong. RPBE's error is mostly that of NH₃ and two alkanes, which it binds too weakly or not at all. In rev-vdW-DF2, 7 differences between them of over 0.2 eV (0.61 on average) were 25% off, and 100% had the right sign. So rev-vdW-DF2 missed our pass mark (0.2 eV and 25%, with differences under 50% off and 85% right in sign). Trends between faces are barely tested. No measured case had a halogen, a precursor or a large ligand, or was on Mo or a compound.", "That check is of clean faces. Among spectators only two values were checked, water's binding among O on Ru and CO's barrier to burning among O on Rh (with 0.44 of a layer, against the measured 0.5), and the mean absolute error was 0.18 eV (20% of the mean size) in rev-vdW-DF2, 0.33 (37%) in r²SCAN+rVV10, 0.18 (21%) in optB88-vdW and 0.27 (30%) in RPBE. These are too few for a pass.", "A lower arrangement may exist. A fragment that is no step's reactant has seldom had such a start.", "Of 161 random states and tops on covered faces, a search twice as long from another seed found one lower by over 0.1 eV for 29 (18%), by 1.12 eV at most, and only a higher one for 25. It found one for 1 of the 2 that had none.", "In 14 random cases with no spin in the narrower cells, VASP's r²SCAN+rVV10 gave the saddles' heights over their two ends within 0.008 eV of this program's on average (1.0% of their mean size), and 0.04 eV at worst."], "search": "The learned potential PET-MAD relaxed 72 starts, and then 32 changes to the lowest. Some were set aside, as a spectator broke up (3 starts); it bonded to a spectator (1 start). Another learned potential relaxed the lowest again. DFT relaxed 4 of the proposed structures.", "reaction": "0.5 H2(g) → H*", "its_energy_eV": {"covered": {"rev-vdW-DF2": -0.38, "r²SCAN+rVV10": -0.45, "optB88-vdW": -0.36, "RPBE": -0.14, "range": "0.31 eV, 93% of their mean size (0.09 eV without RPBE)", "signs": "agree"}, "clean": {"rev-vdW-DF2": -0.22, "r²SCAN+rVV10": -0.29, "optB88-vdW": -0.19, "RPBE": -0.12}}, "rise_from_the_clean_face_eV": {"rev-vdW-DF2": -0.16, "r²SCAN+rVV10": -0.17, "optB88-vdW": -0.17, "RPBE": -0.02, "range": "0.15 eV, 115% of their mean size (0.01 eV without RPBE)", "signs": "too near zero to tell"}, "in_rev-vdW-DF2": {"bonded": "H to 1 Co", "bonded_on_the_clean_face": "H to 1 Co and 1 Si", "bonds_to_the_slab_Å": {"H1–Co(s)": [1.5]}, "bader_charge_e": -0.21, "work_function_eV": {"the_layer_alone": 3.91, "with_it": 3.99}, "wavenumbers_cm-1": "341 397 1885", "moment_of_the_cell_μB": {"the_layer_alone": 0.19, "with_it": 0}, "to_the_nearest_spectators_Å": ["H1–H(l) 2.23"], "structure_Å": "H1 0.00 0.00 1.40; Co(s) 0.16 -0.25 -0.07; H(l) -1.16 0.06 3.30"}, "notes": ["Some of the clean face's values are from a cell of another width."], "notes_on_the_results": {"doubts": ["The layer alone has a moment, but r²SCAN+rVV10 would make the whole slab a magnet. So that method ran without spin, and its energy includes rev-vdW-DF2's change with spin, of -0.00 eV."]}, "run_times": ["a search for a fragment's layers with the learned potential PET-MAD (284 atoms): 8,229 s on 16 vCPUs (AMD EPYC).", "anneals by molecular dynamics, and relaxations with a learned potential, and not DFT (154 atoms): 117 s on one shared H100.", "relaxations with a learned potential, and not DFT, 2 runs (154 to 155 atoms): 2 to 3 s each on one shared H100.", "rev-vdW-DF2 relaxation of a slab in our DFT code, 9 runs (154 to 155 atoms): 309 to 691 s each on 16 vCPUs (AMD EPYC, Intel Xeon).", "rev-vdW-DF2 single point on a slab in our DFT code, with a search for lower electronic states, 4 runs (154 to 155 atoms): 78 to 3,207 s each on 16 vCPUs (AMD EPYC, Intel Xeon).", "a search for a fragment's poses with the learned potential PET-MAD (129 atoms): 104 s on 16 vCPUs (Intel Xeon).", "a search for a fragment's poses among spectators with the learned potential PET-MAD (155 atoms): 512 s on 16 vCPUs (AMD EPYC).", "r²SCAN+rVV10 single point on a slab in our DFT code, with a search for lower electronic states, 2 runs (154 to 155 atoms): 317 to 800 s each on 16 vCPUs (Intel Xeon).", "optB88-vdW single point on a slab in our DFT code, with a search for lower electronic states, 2 runs (154 to 155 atoms): 55 to 1,054 s each on 16 vCPUs (AMD EPYC, Intel Xeon).", "RPBE single point on a slab in our DFT code, with a search for lower electronic states, 2 runs (154 to 155 atoms): 51 to 1,480 s each on 16 vCPUs (AMD EPYC, Intel Xeon).", "rev-vdW-DF2 force constants of an adsorbate by finite differences in our DFT code (155 atoms): 451 s on 16 vCPUs (Intel Xeon)."]}